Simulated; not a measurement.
{"formula": "Pd2HfGa", "space_group": "Fm-3m", "property": "relaxed structure and ground state", "method": {"name": "revPBE+D3", "program": "dft", "in_general": "The crystal is relaxed with density functional theory in a plane-wave PAW code, using revPBE+D3, with spin. That is revPBE, a GGA functional, with the D3(BJ) correction for dispersion forces. DFT starts from a learned potential's guess (PET-MAD or PET-OMat) where that lies near the starting structure, and from the starting structure too where the guess goes far. A few collinear magnetic orders are tried wherever a moment survives, and the relaxation keeps the starting symmetry unless such an order lowers it. All this is at 0 K, for perfectly ordered crystals, without zero-point energy, spin–orbit coupling or a Hubbard U."}, "values": {"volume_Å3_per_atom": 15.84, "density_g_per_cm3": 12.09, "formation_energy_eV_per_atom": -0.744, "band_gap_eV": 0.0, "magnetic_order": "none"}, "structure": {"cell": {"a": 6.328}, "sites": [["Pd", "8c", 0.25, 0.25, 0.25], ["Hf", "4a", 0, 0, 0], ["Ga", "4b", 0.5, 0.5, 0.5]], "relaxed_in": "revPBE+D3", "starting_structure": "a calculated one from the Alexandria database", "before_relaxation": {"space_group": "Fm-3m", "cell": {"a": 6.421}, "sites": [["Pd", "8c", 0.25, 0.25, 0.25], ["Hf", "4a", 0, 0, 0], ["Ga", "4b", 0.5, 0.5, 0.5]]}}, "notes_on_the_results": {"notes": ["Relaxed Pd₂HfGa: space group Fm-3m, 4 atoms in the primitive cell, 15.84 Å³ per atom, 12.09 g/cm³", "Neighbours: Pd has 4 Ga at 2.74 Å, 4 Hf at 2.74 Å and 6 Pd at 3.16 Å. Hf has 8 Pd at 2.74 Å and 6 Ga at 3.16 Å. Ga has 8 Pd at 2.74 Å and 6 Hf at 3.16 Å.", "Formation energy: −0.744 eV per atom, from fcc Pd (space group Fm-3m), hcp Hf (space group P6_3/mmc) and α-Ga (space group Cmce).", "Magnetism: no moments. No lower state came from starting with parallel spins.", "Band gap (revPBE+D3): none, so it is a metal. The density of states at the Fermi level, averaged over about 0.1 eV, is 0.56 per eV per atom."]}, "run_times": {"this_calculation": ["The learned potential PET-MAD, first guess at the structure, which DFT may not use (4 atoms): 13 s on 4 vCPUs (Intel Xeon).", "revPBE+D3 single point, 4 runs (4 atoms): from 3 s (8×8×8 k-mesh, spin-polarised, light settings) to 6 s (5×5×5 k-mesh, spin-polarised) on 4 vCPUs (Intel Xeon), summing to 19 s.", "revPBE+D3 relaxation, 2 runs (4 atoms): 8 s (8×8×8 k-mesh, 5 steps) and 10 s (15×15×15 k-mesh, 3 steps) on 4 vCPUs (Intel Xeon).", "revPBE+D3 single point with band energies (4 atoms, 9×9×9 k-mesh, bands at 132 k-points): 7 s on 4 vCPUs (Intel Xeon).", "s-dftd3, D3 dispersion energies at several volumes (4 atoms): 1 s on 4 vCPUs (Intel Xeon).", "Together these used 3.9 vCPU-minutes."]}}